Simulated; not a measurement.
{"formula": "YMg2Au", "space_group": "F-43m", "property": "Bader charges", "method": {"name": "r²SCAN, with Bader's analysis of the density", "program": "our DFT code", "known_error": "In our tests on over 100 crystals, our DFT code's and VASP's mean charges of an element differed by 0.01 e in the median, and by about 0.3 e at most, in perchlorates, where our DFT code's match a calculation with all the electrons."}, "notes": ["Sites are numbered by element in the order of the structure's list, and are given only where an element's atoms differ by 0.05 e or more.", "A Bader charge is not an oxidation state: in a salt it's usually smaller, and in an alloy it also counts how the atoms share the space.", "Our own script averages the atoms' charges, and gives any maximum of the density on a bond between two like atoms of a non-metal or metalloid to those atoms.", "Electrons between the atoms, as in an electride, count as an atom's unless the density has a maximum there.", "The values leave out spin–orbit coupling."], "structure": {"cell": {"a": 6.99}, "sites": [["Y", "4a", 0, 0, 0], ["Mg", "4b", 0.5, 0.5, 0.5], ["Mg", "4c", 0.25, 0.25, 0.25], ["Au", "4d", 0.75, 0.75, 0.75]], "relaxed_in": "r²SCAN", "starting_structure": "a calculated one from the Open Quantum Materials Database"}, "values": {"mean_charges_e": {"Y": 1.43, "Mg": 0.96, "Au": -3.35}, "charges_of_unlike_sites_e": {"Mg1": 1.47, "Mg2": 0.46}, "mean_basin_volumes_Å3": {"Y": 17.4, "Mg": 11.6, "Au": 44.8}}, "ground_state": {"method": "r²SCAN", "program": "our DFT code", "energy_above_hull_meV_per_atom": 95, "magnetic_order": "none"}, "notes_on_the_results": {"notes": ["The remaining notes are on the crystal's structure and ground state.", "Another structure of this formula, one from Alexandria in space group Cmcm, lies 82 meV per atom below the crystal."]}, "run_times": {"this_property": ["Our DFT code, r²SCAN single point with Bader charges (4 atoms, 14×14×14 k-mesh): 27 s on 4 vCPUs (Intel Xeon)."]}}